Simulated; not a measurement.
{"material": "amorphous Mg₀.₆Al₀.₄O₁.₂ on InGaP₂", "family": "amorphous insulators on silicon, germanium and other cubic channels", "design": {"channel": "InGaP2", "host": "Mg", "guest": "Al", "share": 0.4, "nitrogen": 0}, "what": "one cell of amorphous Mg₀.₆Al₀.₄O₁.₂", "formula": "Al24Mg36O72", "method": "Quenched from the melt with the learned potential PET-MAD, which also gave the vibrations, and relaxed with its cell in r²SCAN (our DFT code). The gap with vibrations is from one snapshot, so its difference from the gap at rest is noisy. A gap is at Γ. It passes over one filled level for every 20 anions, and up to as many empty ones that are spread over fewer than ten atoms. The optical permittivity is from r²SCAN in VASP.", "check_against_measurements": {"summary": "This method failed its check, against internal photoemission from one group on 12 channels and photoemission from seven groups on silicon. Between channels, a change in the insulator's conduction edge over the channel's valence edge was 0.68 eV off (root mean square), where 0.5 was allowed and predicting no change gives 0.70. A change of insulator was 0.69 eV off for electrons, against 0.64, and 0.87 for holes, against 0.92. Without silica, both were about twice as far off as predicting no change. Against internal photoemission, the conduction edges of insulators other than silica lay 0.5 eV too low on silicon, on average, and 0.5 eV too high on germanium. Barriers for holes were 0.7 eV too high on average, and Al₂O₃'s and HfO₂'s on silicon 0.9 to 2.3 eV too high. Nine of the alloy channels weren't compared, SiGe among them. The channel's gap, which the barrier for electrons subtracts, is unchecked, as are the density, the permittivity and the bonds.", "properties": {}}, "caveats": ["By our own rule, a cell is partly crystallised if its cations' strongest Bragg peak is over half a perfect crystal's. Glassy ones have 0.15 to 0.4 of it, and some lie between.", "The hybrid's gaps of these glasses can miss those of real films by about 2 eV either way. Silica's is 9.9 eV against a measured 8.9 (Afanas'ev and Stesmans, 2000)."], "quench_ps": 14.7, "partly_crystallised": false, "density_g_cm3": 2.764, "optical_permittivity_zz": 2.668, "gap_ev": {"r2scan": 3.707, "hse06": 4.74, "dielectric_dependent_pbe0": 6.683, "dielectric_dependent_pbe0_with_vibrations": 6.444}, "cations": {"Al": {"anions_around": 4.125, "median_bond_angstrom": 1.77}, "Mg": {"anions_around": 4.444, "median_bond_angstrom": 2.018}}, "largest_force_left_ev_angstrom": 0.041, "structure_from_learned_potential": {"lattice_angstrom": [[11.69, 0.0, 0.0], [0.0, 11.69, 0.0], [0.0, 0.0, 11.69]], "sites_fractional": [["Mg", 0.6022, 0.7805, 0.7252], ["Al", 0.1261, 0.6663, 0.321], ["O", 0.4492, 0.8312, 0.7426], ["O", 0.2517, 0.422, 0.5004], ["O", 0.599, 0.2284, 0.8792], ["O", 0.5877, 0.4954, 0.4759], ["Mg", 0.7726, 0.0708, 0.331], ["Mg", 0.1211, 0.8632, 0.9956], ["Al", 0.4784, 0.1791, 0.9564], ["O", 0.3428, 0.2362, 0.909], ["O", 0.9212, 0.6366, 0.6499], ["Al", 0.9829, 0.2656, 0.3113], ["O", 0.8288, 0.4301, 0.5146], ["Mg", 0.8725, 0.6209, 0.163], ["O", 0.2419, 0.0102, 0.4448], ["O", 0.4315, 0.2768, 0.6061], ["Mg", 0.5454, 0.2022, 0.2431], ["O", 0.8606, 0.2065, 0.3648], ["Al", 0.566, 0.8974, 0.2762], ["O", 0.4689, 0.0205, 0.9774], ["O", 0.957, 0.2422, 0.6453], ["O", 0.9617, 0.5208, 0.0562], ["O", 0.0348, 0.0259, 0.4917], ["Al", 0.2368, 0.9771, 0.8024], ["O", 0.7467, 0.3879, 0.0393], ["O", 0.0945, 0.4885, 0.8687], ["O", 0.794, 0.5065, 0.2627], ["Mg", 0.8297, 0.2198, 0.5298], ["Mg", 0.4329, 0.8531, 0.9068], ["O", 0.8335, 0.7632, 0.8523], ["Mg", 0.8035, 0.914, 0.7689], ["Mg", 0.7982, 0.8064, 0.0322], ["Al", 0.8725, 0.0109, 0.9765], ["O", 0.658, 0.8584, 0.3892], ["O", 0.0583, 0.6039, 0.444], ["Al", 0.6853, 0.4009, 0.548], ["Mg", 0.0348, 0.3441, 0.7903], ["Al", 0.056, 0.5939, 0.5905], ["Mg", 0.3247, 0.9987, 0.0625], ["Mg", 0.7603, 0.2356, 0.9381], ["O", 0.3078, 0.0446, 0.2204], ["O", 0.5086, 0.5265, 0.1792], ["Mg", 0.3714, 0.4364, 0.6163], ["Al", 0.2587, 0.8854, 0.2438], ["O", 0.4489, 0.6973, 0.9696], ["Mg", 0.3251, 0.4132, 0.9173], ["Al", 0.7882, 0.7991, 0.3398], ["Al", 0.7876, 0.3715, 0.1914], ["O", 0.6194, 0.0421, 0.2413], ["Mg", 0.0092, 0.1139, 0.7427], ["O", 0.4933, 0.5179, 0.6994], ["Mg", 0.2791, 0.6919, 0.9751], ["O", 0.514, 0.0424, 0.5356], ["O", 0.2476, 0.5192, 0.0419], ["Al", 0.186, 0.4348, 0.3665], ["O", 0.9027, 0.0305, 0.8311], ["O", 0.2767, 0.3393, 0.2862], ["O", 0.9294, 0.323, 0.1841], ["O", 0.7323, 0.6458, 0.0333], ["O", 0.651, 0.9348, 0.7047], ["O", 0.2024, 0.2008, 0.5676], ["Mg", 0.4866, 0.9893, 0.6949], ["O", 0.5732, 0.8331, 0.143], ["Al", 0.9003, 0.9615, 0.4978], ["Mg", 0.2282, 0.2017, 0.2048], ["Mg", 0.9816, 0.2415, 0.0518], ["Al", 0.1007, 0.5516, 0.0072], ["Al", 0.5469, 0.6001, 0.5801], ["O", 0.0988, 0.6959, 0.9567], ["O", 0.8124, 0.7786, 0.1964], ["Mg", 0.0826, 0.3226, 0.5563], ["Al", 0.746, 0.6428, 0.8841], ["O", 0.0531, 0.4563, 0.657], ["O", 0.2031, 0.0298, 0.9454], ["O", 0.9592, 0.9036, 0.0422], ["O", 0.1477, 0.2337, 0.0619], ["O", 0.3438, 0.0604, 0.7394], ["Mg", 0.5702, 0.3732, 0.7856], ["Mg", 0.3164, 0.7317, 0.7108], ["O", 0.2744, 0.3973, 0.7484], ["O", 0.2602, 0.838, 0.8552], ["O", 0.1309, 0.211, 0.8115], ["Mg", 0.3172, 0.2728, 0.4525], ["Al", 0.475, 0.5891, 0.8527], ["Al", 0.1136, 0.0318, 0.3583], ["Mg", 0.6182, 0.4847, 0.3068], ["O", 0.3182, 0.5992, 0.8254], ["O", 0.268, 0.8418, 0.0956], ["O", 0.128, 0.9939, 0.6989], ["Mg", 0.5688, 0.3943, 0.0732], ["Mg", 0.9712, 0.8547, 0.2077], ["O", 0.8293, 0.6858, 0.4272], ["O", 0.6119, 0.6537, 0.8285], ["Al", 0.8686, 0.4469, 0.9653], ["O", 0.2319, 0.7706, 0.3433], ["Mg", 0.9758, 0.6672, 0.8272], ["O", 0.9166, 0.317, 0.9077], ["O", 0.0945, 0.1663, 0.3], ["Mg", 0.2961, 0.2259, 0.7165], ["Mg", 0.395, 0.0367, 0.3877], ["O", 0.6695, 0.6886, 0.6042], ["O", 0.8471, 0.5363, 0.846], ["O", 0.2157, 0.5531, 0.283], ["Mg", 0.8581, 0.4701, 0.6803], ["O", 0.7848, 0.0556, 0.5065], ["Mg", 0.9, 0.5267, 0.3988], ["O", 0.8503, 0.1398, 0.0445], ["Mg", 0.5642, 0.6726, 0.0908], ["Al", 0.1939, 0.5244, 0.7601], ["O", 0.7353, 0.9462, 0.9728], ["O", 0.4923, 0.4527, 0.9231], ["Mg", 0.6601, 0.9535, 0.5391], ["Mg", 0.334, 0.4859, 0.1872], ["O", 0.4523, 0.1957, 0.3852], ["O", 0.6595, 0.257, 0.5168], ["O", 0.4888, 0.241, 0.0924], ["O", 0.4194, 0.6769, 0.5537], ["O", 0.0186, 0.6922, 0.2244], ["O", 0.4247, 0.8824, 0.3281], ["O", 0.8549, 0.8591, 0.5986], ["O", 0.6509, 0.3313, 0.2392], ["Al", 0.8158, 0.7152, 0.5732], ["Al", 0.5258, 0.1938, 0.5206], ["O", 0.8806, 0.9227, 0.3508], ["Mg", 0.3712, 0.7571, 0.4234], ["Al", 0.2025, 0.1814, 0.9367], ["O", 0.1648, 0.6508, 0.6755], ["O", 0.1106, 0.9314, 0.2518], ["Al", 0.1682, 0.0547, 0.5684], ["O", 0.7027, 0.4081, 0.6967], ["Mg", 0.6107, 0.9815, 0.0698], ["O", 0.0459, 0.3772, 0.3928]]}, "structure_after_r2scan": {"lattice_angstrom": [[11.446, -0.156, -0.229], [-0.156, 11.938, 0.126], [-0.229, 0.126, 11.767]], "sites_fractional": [["Mg", 0.5691, 0.7679, 0.6876], ["Al", 0.1291, 0.6606, 0.3206], ["O", 0.4287, 0.8364, 0.7389], ["O", 0.2621, 0.4197, 0.4932], ["O", 0.5915, 0.2319, 0.8768], ["O", 0.5886, 0.4823, 0.4728], ["Mg", 0.7748, 0.0658, 0.3303], ["Mg", 0.1193, 0.8587, 0.9979], ["Al", 0.4756, 0.1786, 0.9576], ["O", 0.3396, 0.238, 0.9093], ["O", 0.9387, 0.6371, 0.6531], ["Al", 0.9846, 0.2598, 0.3089], ["O", 0.8294, 0.4444, 0.5221], ["Mg", 0.8742, 0.6225, 0.1582], ["O", 0.2479, 0.019, 0.4548], ["O", 0.4389, 0.2758, 0.6096], ["Mg", 0.544, 0.2041, 0.2435], ["O", 0.8614, 0.2011, 0.3643], ["Al", 0.5601, 0.9009, 0.2744], ["O", 0.4698, 0.0236, 0.9818], ["O", 0.9571, 0.2367, 0.6414], ["O", 0.9586, 0.5218, 0.051], ["O", 0.0377, 0.0269, 0.4931], ["Al", 0.2414, 0.9846, 0.8122], ["O", 0.7418, 0.3899, 0.0388], ["O", 0.0837, 0.4984, 0.8579], ["O", 0.7971, 0.5077, 0.2583], ["Mg", 0.8332, 0.2039, 0.5271], ["Mg", 0.4464, 0.8528, 0.9068], ["O", 0.8403, 0.7641, 0.8547], ["Mg", 0.801, 0.902, 0.7609], ["Mg", 0.8041, 0.8074, 0.03], ["Al", 0.8696, 0.0098, 0.9696], ["O", 0.6562, 0.8581, 0.3858], ["O", 0.0551, 0.5989, 0.4395], ["Al", 0.6896, 0.3885, 0.5449], ["Mg", 0.0171, 0.344, 0.778], ["Al", 0.0627, 0.586, 0.5853], ["Mg", 0.3261, 0.9949, 0.0689], ["Mg", 0.754, 0.2397, 0.9346], ["O", 0.3108, 0.0481, 0.2225], ["O", 0.5084, 0.5271, 0.1793], ["Mg", 0.3723, 0.4296, 0.6173], ["Al", 0.2618, 0.8808, 0.2539], ["O", 0.4497, 0.6996, 0.9738], ["Mg", 0.3251, 0.4119, 0.9218], ["Al", 0.7857, 0.7998, 0.3369], ["Al", 0.7886, 0.3752, 0.1895], ["O", 0.6169, 0.0434, 0.2419], ["Mg", 0.0075, 0.1116, 0.7427], ["O", 0.4885, 0.5233, 0.6949], ["Mg", 0.2807, 0.6926, 0.9901], ["O", 0.5114, 0.0447, 0.5355], ["O", 0.2461, 0.5133, 0.0414], ["Al", 0.1885, 0.4294, 0.3615], ["O", 0.8983, 0.023, 0.8251], ["O", 0.2774, 0.3388, 0.2829], ["O", 0.9271, 0.3185, 0.1818], ["O", 0.7283, 0.6521, 0.0294], ["O", 0.6442, 0.9145, 0.6899], ["O", 0.2041, 0.2038, 0.5734], ["Mg", 0.483, 0.9878, 0.6916], ["O", 0.5649, 0.8371, 0.1449], ["Al", 0.9033, 0.9568, 0.4971], ["Mg", 0.2303, 0.2003, 0.2038], ["Mg", 0.9777, 0.2471, 0.0472], ["Al", 0.0995, 0.5485, 0.9998], ["Al", 0.5698, 0.5826, 0.5801], ["O", 0.1007, 0.6939, 0.959], ["O", 0.81, 0.7767, 0.196], ["Mg", 0.0826, 0.3204, 0.5551], ["Al", 0.736, 0.6554, 0.8805], ["O", 0.0754, 0.4523, 0.6509], ["O", 0.2039, 0.0359, 0.9494], ["O", 0.9598, 0.9064, 0.044], ["O", 0.146, 0.2362, 0.0612], ["O", 0.3505, 0.0663, 0.7479], ["Mg", 0.5587, 0.3752, 0.7845], ["Mg", 0.2866, 0.7447, 0.7438], ["O", 0.2829, 0.3983, 0.7538], ["O", 0.2561, 0.847, 0.8713], ["O", 0.1208, 0.2172, 0.8159], ["Mg", 0.3179, 0.2712, 0.4535], ["Al", 0.4698, 0.5941, 0.8554], ["Al", 0.1176, 0.0323, 0.3631], ["Mg", 0.6197, 0.4805, 0.3061], ["O", 0.3123, 0.6016, 0.8331], ["O", 0.2646, 0.8415, 0.1071], ["O", 0.1308, 0.999, 0.7045], ["Mg", 0.5661, 0.3974, 0.0736], ["Mg", 0.974, 0.854, 0.2109], ["O", 0.8277, 0.6903, 0.4279], ["O", 0.5982, 0.673, 0.8223], ["Al", 0.8588, 0.4512, 0.9599], ["O", 0.2399, 0.7613, 0.3514], ["Mg", 0.9747, 0.6609, 0.8286], ["O", 0.9064, 0.3263, 0.9039], ["O", 0.0952, 0.1617, 0.2976], ["Mg", 0.2978, 0.228, 0.7249], ["Mg", 0.3963, 0.0418, 0.3861], ["O", 0.7054, 0.6493, 0.6275], ["O", 0.8272, 0.5437, 0.8455], ["O", 0.2131, 0.5491, 0.2802], ["Mg", 0.8152, 0.5114, 0.6802], ["O", 0.7858, 0.0456, 0.5036], ["Mg", 0.8927, 0.5343, 0.3997], ["O", 0.849, 0.1377, 0.0313], ["Mg", 0.567, 0.6763, 0.0969], ["Al", 0.1944, 0.5187, 0.7538], ["O", 0.7304, 0.9408, 0.9731], ["O", 0.4941, 0.4586, 0.9222], ["Mg", 0.6522, 0.9521, 0.5307], ["Mg", 0.3323, 0.4835, 0.1894], ["O", 0.4535, 0.1996, 0.3865], ["O", 0.6676, 0.248, 0.516], ["O", 0.4882, 0.2429, 0.0906], ["O", 0.4915, 0.7025, 0.5428], ["O", 0.0213, 0.6956, 0.2214], ["O", 0.4202, 0.8882, 0.3311], ["O", 0.8652, 0.8553, 0.5996], ["O", 0.6515, 0.3337, 0.2398], ["Al", 0.8315, 0.7148, 0.5735], ["Al", 0.527, 0.1932, 0.524], ["O", 0.8816, 0.9215, 0.3501], ["Mg", 0.3862, 0.7597, 0.4328], ["Al", 0.1975, 0.1837, 0.9396], ["O", 0.1804, 0.6453, 0.6619], ["O", 0.1153, 0.9268, 0.2677], ["Al", 0.1724, 0.0595, 0.5746], ["O", 0.6885, 0.4033, 0.6915], ["Mg", 0.6147, 0.9831, 0.0729], ["O", 0.0498, 0.3677, 0.3912]]}, "run_times": ["r²SCAN and HSE06 on the channel's crystal in our DFT code (8 atoms): 85 s on 16 vCPUs (Intel Xeon).", "melt, quench and vibrations of the glass with PET-MAD, 6 runs (132 atoms): 1,480 to 3,333 s each on 4 vCPUs (AMD EPYC, Intel Xeon).", "r²SCAN relaxation of the glass in our DFT code, 6 runs (132 atoms): 103 to 296 s each on 16 vCPUs (AMD EPYC).", "levels of the glass in our DFT code, once with HSE06 and twice with dielectric-dependent PBE0, 6 runs (132 atoms): 271 to 443 s each on 16 vCPUs (AMD EPYC).", "melt and quench of the insulator on the channel with PET-MAD, 10 runs (265 atoms): 565 to 5,473 s each on 16 vCPUs (AMD EPYC, Intel Xeon).", "r²SCAN relaxation of the stack in our DFT code, 10 runs (265 atoms): 177 to 570 s each on 16 vCPUs (AMD EPYC, Intel Xeon)."]}